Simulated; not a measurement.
{"formula": "Na2Ba6Mn2Ta2O17", "space_group": "P-3m1", "property": "effective masses", "method": {"name": "r²SCAN+U without spin–orbit coupling or phonons, as the bare bands' conductivity masses, averaged over each edge's carriers at 300 K", "program": "The DFT code and BoltzTraP2 26.3.1"}, "notes": ["A carrier's mass is the harmonic mean over directions.", "The distance to the next band is the least at one k-point, among the states within 0.1 eV of the edge.", "A density-of-states mass is that of one band with both spins which would hold as many carriers.", "Spin–orbit coupling on its heavy atoms can change the masses markedly.", "The moments are held in their order, which a real crystal may have lost at 300 K. Another order, even of nearly the same energy, can halve or double a heavy mass.", "Values are capped at 50 mₑ. A heavier mass is only rough, and the interpolation's noise can make it far too light.", "These masses can depend strongly on the U, and with the same U two codes differed by a quarter in one of our tests. Real carriers in such a crystal may hop as small polarons, which are left out.", "The remaining notes are on the crystal's structure and ground state.", "In our tests on oxides, the gap in r²SCAN with a U missed measured ones by 0.5 eV on average, and was about as often too wide as too narrow.", "r²SCAN+U can choose the wrong magnetic order, or give one to a crystal that really has none."], "caution": "Some of these results are doubtful; see the notes after them.", "structure": {"cell": {"a": 5.85, "c": 14.77}, "sites": [["Na", "2c", 0, 0, 0.2478], ["Ba", "1a", 0, 0, 0], ["Ba", "1b", 0, 0, 0.5], ["Ba", "2d", "1/3", "2/3", 0.1568], ["Ba", "2d", "1/3", "2/3", 0.6862], ["Mn", "2d", "1/3", "2/3", 0.396], ["Ta", "2d", "1/3", "2/3", 0.9147], ["O", "2d", "1/3", "2/3", 0.5087], ["O", "3e", 0.5, 0, 0], ["O", "6i", 0.1778, 0.8222, 0.3531], ["O", "6i", 0.1772, 0.8228, 0.8427]], "relaxed_in": "r²SCAN+U (U = 1.7 eV on Mn)", "starting_structure": "a calculated one from the Open Quantum Materials Database"}, "values": {"electron_mass_mₑ": 5.3, "electron_masses_by_direction_mₑ": {"in the ab plane": 3.6, "along c": "over 50"}, "electron_density_of_states_mass_mₑ": 6.9, "effective_density_of_conduction_states_at_300_K_per_cm3": 4.5e+20, "conduction_bottom_at": "L", "distance_to_the_next_conduction_band_of_its_spin_eV": 0.0, "distance_to_the_conduction_bottom_of_the_other_spin_eV": 0.74, "hole_mass_mₑ": 5.7, "hole_masses_by_direction_mₑ": {"in the ab plane": 4.9, "along c": 8.7}, "hole_density_of_states_mass_mₑ": 5.2, "effective_density_of_valence_states_at_300_K_per_cm3": 3e+20, "valence_top_at": "Γ", "distance_to_the_next_valence_band_of_its_spin_eV": 0.0, "distance_to_the_valence_top_of_the_other_spin_eV": 0.05}, "ground_state": {"method": "r²SCAN+U", "program": "dft", "energy_above_hull_meV_per_atom": 0, "magnetic_order": "ferromagnetic", "kind_of_order_is_decided_in_this_method": false}, "notes_on_the_results": {"notes": ["Electrons, whose edge lies at L: 3.56 mₑ in the ab plane and 1100 along c, with a harmonic mean of 5.33. Their density-of-states mass, that of one band with both spins which would hold as many carriers as all their valleys do, is 6.87 mₑ. At the edge's own wavevector, the next band of its spin lies 0.04 eV higher. Among the states within 0.1 eV of the edge, that vertical distance falls to zero. The other spin's edge lies about 0.74 eV higher.", "Two bands of one spin meet at the valence top, to within 5 meV.", "The remaining notes are on the crystal's structure and ground state.", "The magnetic order is undecided, since the lowest states are too close to rank with confidence.", "The gap depends on the order: in r²SCAN+U and on the same k-points, another state, with opposed spins and no net moment, has a gap that is 0.11 eV wider."], "on_the_method": {"known_error": "We have no test on magnets or on bands as narrow as its electrons' and holes', whose masses depend strongly on the functional and the U, and whose real carriers often hop as small polarons."}}, "run_times": {"this_property": ["r²SCAN+U single point with band energies, 6 runs (29 atoms, 192 k-points, spin-polarised): from 15 s (bands at 1 k-point) to 6.9 min (bands at 320 k-points) on 16 vCPUs, summing to 15 min.", "BoltzTraP2, band interpolation and Boltzmann transport (29 atoms, 22 bands, 381 irreducible k-points): 5 s on 4 vCPUs (AMD EPYC).", "Together these used 4.0 vCPU-hours."]}}